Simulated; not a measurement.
{"formula": "LaPd2Pt", "space_group": "P4/mmm", "property": "relaxed structure and formation energy", "method": {"name": "r²SCAN", "program": "our DFT code", "known_error": "On alloys and other crystals with few anions or none in our tests, it missed measured formation enthalpies by 0.05 eV per atom and volumes by 1.5% on average. Its competing phases and elements may have used any of our builds. Put on one zero, their energies agreed within 0.13 meV per atom in nine of ten, but about one magnetic run in fifty ended in another state."}, "notes": ["A learned potential took the relaxation's first steps, and DFT finished it. No distortion of lower symmetry was looked for, except any that an order of spins or orbitals brings, so the crystal may be unstable against one.", "The values with spin–orbit coupling rest on a further run, with no atom moved. All the others leave it out. In our tests on six compounds, our DFT code and VASP differed by 0.01 eV per atom on average in the coupling's effect on the formation energy.", "The hull is built from a list of measured and predicted phases of these elements, in the same method. Most of those were relaxed by a learned potential and then loosely by DFT, which in a few left the potential's cell as it was.", "In our tests the cohesive energies of 22 transition metals missed by 0.4 eV per atom on average, and a compound carries its elements' errors in proportion.", "The states at the Fermi level are averaged over about 0.1 eV.", "The formation energy is relative to double hcp La, fcc Pd (ferromagnetic in r²SCAN, unlike the real metal; the moments lower that metal by about 10 meV per Pd atom) and fcc Pt.", "Our list of phases has no other structure of this formula, so none was compared."], "values": {"formation_energy_eV_per_atom": -0.865, "energy_above_hull_meV_per_atom": 33, "cohesive_energy_eV_per_atom": 5.32, "band_gap_eV": 0.0, "states_at_fermi_level_per_eV_per_atom": 0.26, "unenhanced_sommerfeld_coefficient_mJ_per_K2_per_mol_of_atoms": 0.61, "density_g_per_cm3": 12.19, "volume_Å3_per_atom": 18.62, "magnetic_order": "none", "formation_energy_with_spin_orbit_eV_per_atom": -0.837, "band_gap_with_spin_orbit_eV": 0.0, "states_at_fermi_level_with_spin_orbit_per_eV_per_atom": 0.31, "dimensions_of_bonding": 3, "is_polar": false, "nearest_neighbours_Å": {"La–Pd": 2.97, "Pd–Pt": 2.97}, "neighbours": {"La": "8 Pd at 2.97 Å and 4 Pt at 2.98 Å [cuboctahedron]", "Pd": "4 La at 2.97 Å, 4 Pt at 2.97 Å and 4 Pd at 2.98 Å [cuboctahedron]", "Pt": "8 Pd at 2.97 Å and 4 La at 2.98 Å [cuboctahedron]"}, "lowest_mixture_of_other_formulas": [{"formula": "LaPd3", "space_group": "Pm-3m", "share_of_atoms": 0.571, "formation_energy_eV_per_atom": -0.82, "structure_is_from": "the Materials Project"}, {"formula": "La3Pd2Pt7", "space_group": "R-3m", "share_of_atoms": 0.429, "formation_energy_eV_per_atom": -1.001, "structure_is_from": "Alexandria"}], "energy_above_that_mixture_meV_per_atom": 33}, "structure": {"cell": {"a": 4.214, "c": 4.194}, "sites": [["La", "1a", 0, 0, 0], ["Pd", "2e", 0, 0.5, 0.5], ["Pt", "1c", 0.5, 0.5, 0]], "relaxed_in": "r²SCAN", "before_relaxation": {"source": "a calculated one from the Alexandria database", "space_group": "P4/mmm", "cell": {"a": 4.242, "c": 4.216}, "sites": [["La", "1a", 0, 0, 0], ["Pd", "2e", 0, 0.5, 0.5], ["Pt", "1c", 0.5, 0.5, 0]]}}, "notes_on_the_results": {"notes": ["The relaxed crystal is itself among the listed phases, one built by analogy with a form of CePd₂Pt.", "No lower state came from starting with parallel spins."]}, "run_times": {"relaxation_and_ground_state": ["The learned potential PET-MAD, first guess at the structure, which DFT may not use (4 atoms): 17 s on 4 vCPUs (AMD EPYC).", "Our DFT code, r²SCAN single point, 4 runs (4 atoms): from 7 s (128 k-points, spin-polarised) to 9 s (432 k-points, spin-polarised, light settings) on 4 vCPUs (AMD EPYC), summing to 30 s.", "Our DFT code, r²SCAN relaxation (4 atoms, 490 k-points, 4 steps): 9 s on 4 vCPUs (AMD EPYC).", "Our DFT code, r²SCAN relaxation (4 atoms, 2,662 k-points, 6 steps): 11 s on 16 vCPUs (AMD EPYC).", "Our DFT code, r²SCAN single point with band energies (4 atoms, 588 k-points, bands at 270 k-points): 8 s on 4 vCPUs (AMD EPYC).", "Our DFT code, r²SCAN single point with density of states (4 atoms, 2,000 k-points): 14 s on 4 vCPUs (AMD EPYC).", "Our DFT code, r²SCAN+SOC single point with density of states (4 atoms, 2,000 k-points): 18 s on 16 vCPUs (AMD EPYC).", "Together these used 13 vCPU-minutes."]}}